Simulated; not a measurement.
{"formula": "Al(OH)2Cl·2H2O", "space_group": "C2/c", "property": "Seebeck coefficient against doping and temperature", "of": {"carriers": "holes"}, "method": {"name": "Boltzmann equation at a constant relaxation time, on r²SCAN's bands with spin–orbit coupling and without rVV10", "program": "The DFT code and BoltzTraP2 26.3.1", "known_error": "In our only tests with gaps over 1 eV in r²SCAN, on three oxides and TiCoSb, whose gaps reach 2.2 eV, it fell short of all 14 measured coefficients, typically by a third."}, "notes": ["BoltzTraP2 interpolated the bands from 132 k-points that symmetry leaves distinct, and misses further points near the edges by about 1 meV.", "Each mass is that of one parabolic band with as many holes and the same conductivity or Seebeck coefficient.", "The values without an axis are for grains of all orientations side by side. In so low a symmetry the axes are the conductivity's principal ones, which are found anew at each doping and temperature.", "While one sign of carrier conducts, the coefficient depends on how the relaxation time changes with energy, and not on its length. The second set of values has scattering in proportion to the density of states, which in doped crystals missed measurements by more, nearly always falling short, and sometimes had the wrong sign.", "Doping only moves the Fermi level in the static crystal's bands, which is crude at 10²¹ per cm³. Phonon drag and polarons are left out, and whether the crystal can be so doped or so heated isn't calculated.", "The remaining notes are on the crystal's structure and ground state.", "The gap in r²SCAN+rVV10 is typically 20 to 30% too narrow, by our tests."], "caution": "Some of these results are doubtful; see the notes after them.", "structure": {"cell": {"a": 8.731, "b": 13.146, "c": 5.123, "beta": 124.44}, "sites": [["Al", "4e", 0, 0.0506, 0.25], ["O", "8f", 0.1399, 0.0399, 0.6851], ["O", "8f", 0.1503, 0.1642, 0.2705], ["H", "8f", 0.0906, 0.2166, 0.1055], ["H", "8f", 0.2492, 0.0769, 0.8429], ["H", "8f", 0.268, 0.1502, 0.2961], ["Cl", "4e", 0, 0.6648, 0.25]], "relaxed_in": "r²SCAN+rVV10", "starting_structure": "a measured one from the Crystallography Open Database"}, "values": {"net_doping_per_cm3": [1e+18, 1e+19, 1e+20, 1e+21], "seebeck_coefficient_microvolt_per_K": {"300 K": [800, 602, 403, 204], "600 K": [828, 630, 431, 229], "900 K": [852, 654, 455, 255]}, "seebeck_coefficient_with_scattering_by_density_of_states_microvolt_per_K": {"300 K": [770, 571, 373, 175], "600 K": [821, 622, 424, 224], "900 K": [857, 660, 461, 263]}, "seebeck_coefficient_by_axis_microvolt_per_K": {"best conducting": {"300 K": [794, 596, 397, 197], "600 K": [827, 629, 430, 228], "900 K": [845, 647, 448, 247]}, "second": {"300 K": [803, 605, 406, 206], "600 K": [823, 624, 426, 224], "900 K": [844, 646, 447, 247]}, "third": {"300 K": [809, 611, 413, 214], "600 K": [842, 644, 446, 245], "900 K": [884, 686, 488, 290]}}, "conductivity_over_relaxation_time_1e18_per_ohm_m_s": {"300 K": [0.0015, 0.015, 0.15, 1.4], "600 K": [0.0008, 0.008, 0.079, 0.74], "900 K": [0.00054, 0.0054, 0.053, 0.5]}, "conductivity_over_relaxation_time_by_axis_1e18_per_ohm_m_s": {"best conducting": {"300 K": [0.002, 0.02, 0.2, 1.8], "600 K": [0.001, 0.01, 0.1, 0.94], "900 K": [0.00067, 0.0067, 0.067, 0.63]}, "second": {"300 K": [0.0019, 0.019, 0.19, 1.8], "600 K": [0.00098, 0.0098, 0.098, 0.9], "900 K": [0.00064, 0.0064, 0.064, 0.6]}, "third": {"300 K": [0.0007, 0.007, 0.069, 0.64], "600 K": [0.00039, 0.0039, 0.039, 0.37], "900 K": [0.00029, 0.0029, 0.029, 0.28]}}, "fermi_level_below_the_valence_band_top_eV": {"300 K": [-0.2, -0.14, -0.08, -0.02], "600 K": [-0.44, -0.33, -0.21, -0.08], "900 K": [-0.7, -0.52, -0.34, -0.15]}, "conductivity_mass_in_electron_masses": {"300 K": [18, 18, 19, 20], "600 K": [35, 35, 36, 38], "900 K": [52, 53, 53, 56]}, "seebeck_mass_in_electron_masses": {"300 K": [11, 11, 11, 9.9], "600 K": [6.7, 6.7, 6.6, 6.2], "900 K": [5.3, 5.4, 5.3, 5.1]}, "highest_power_factor_over_relaxation_time_1e10_W_per_m_K2_s": {"300 K": 5.8, "600 K": 3.9, "900 K": 3.3}, "doping_at_that_power_factor_per_cm3": {"300 K": 1e+21, "600 K": 1e+21, "900 K": 1e+21}, "seebeck_coefficient_at_that_power_factor_microvolt_per_K": {"300 K": 204, "600 K": 229, "900 K": 255}, "gap_of_these_bands_eV": 5.92}, "ground_state": {"method": "r²SCAN+rVV10", "program": "dft", "energy_above_hull_meV_per_atom": 8, "magnetic_order": "none"}, "notes_on_the_results": {"notes": ["The holes are so heavy that they may hop rather than move in bands, which the calculation assumes.", "The bands have a gap of 5.92 eV, against a gap of 5.92 eV without spin–orbit coupling. Without spin–orbit coupling the ground state has a narrower gap, of 5.79 eV, but these bands' own was kept.", "Within 0.3 eV of their top, the valence bands have maxima at the zone-boundary point k = (0.5, 0.5, −0.5) (one valley), at the zone-boundary point k = (1, 0, −0.5) (one valley, 0.03 eV lower), at a point near k = (0.62, 0, −0.38) (2 valleys, 0.24 eV lower) and at Γ (one valley, 0.28 eV lower). Here k is in the reciprocal axes of the conventional cell. Valleys with a barrier of under 15 meV between them count as one.", "The highest power factor is sought among the dopings of 10¹⁷ to 10²¹ per cm³ that give the coefficient the carriers' own sign, and leave the Fermi level within 0.5 eV of the gap. At 300, 600 and 900 K it is still rising at one of those limits."]}, "run_times": {"this_property": ["r²SCAN single point (24 atoms, 45 k-points): 9 s on 4 vCPUs (AMD EPYC).", "r²SCAN single point (24 atoms, 160 k-points): 7 s on 16 vCPUs (AMD EPYC).", "r²SCAN single point with band energies (24 atoms, 45 k-points, bands at 97 k-points): 8 s on 16 vCPUs (AMD EPYC).", "r²SCAN single point with band energies (24 atoms, 45 k-points, bands at 12 k-points): 11 s on 4 vCPUs (AMD EPYC).", "r²SCAN+SOC single point with band energies, 3 runs (24 atoms, 45 k-points): from 10 s (bands at 52 k-points) to 24 s (bands at 80 k-points) on 16 vCPUs (AMD EPYC), summing to 47 s.", "BoltzTraP2, band interpolation and Boltzmann transport (24 atoms, 13 bands, 132 irreducible k-points): 6 s on 4 vCPUs (AMD EPYC).", "BoltzTraP2, band interpolation and search for valleys (24 atoms, 13 bands, 132 irreducible k-points): 4 s on 4 vCPUs (AMD EPYC).", "Together these used 19 vCPU-minutes."]}}